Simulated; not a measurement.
{"formula": "LaTa7O19", "space_group": "P-6c2", "property": "elastic stiffness", "method": {"name": "r²SCAN, from the stresses under strains of about 1% with the atoms relaxed, at 0 K", "program": "dft", "known_error": "In our tests of r²SCAN on semiconductors and insulators without moments, the bulk modulus was typically 6% from the measured one (167 crystals), and the shear modulus 4%, mostly too high (57)."}, "notes": ["The constants are the independent ones, in Voigt's notation, with x along a and y in the plane of a and b.", "The first three moduli are a polycrystal's, as Hill's means of Reuss's and Voigt's bounds, and they give the sound speeds and the Debye temperature. The hydrostatic bulk modulus is a single crystal's, in the limit of zero pressure. The minimum conductivity is Cahill's estimate of what vibrations alone would carry in the same solid fully disordered, at high temperature, and isn't the crystal's.", "An elastically stable crystal can still have unstable vibrations.", "The values leave out spin–orbit coupling.", "The remaining notes are on the crystal's structure and ground state.", "In a wide-gap oxide of Ti, V, Nb, Ta, Mo or W, the gap in r²SCAN is typically 0 to 15% below the measured edge of absorption, by our tests.", "With spin–orbit coupling a gap in r²SCAN is usually too narrow, so it needn't be nearer the real one than the gap without."], "caution": "Some of these results are doubtful; see the notes after them.", "structure": {"cell": {"a": 6.243, "c": 20.03}, "sites": [["La", "2a", 0, 0, 0], ["Ta", "2c", "1/3", "2/3", 0], ["Ta", "12l", 0.0265, 0.3351, 0.1563], ["O", "4g", 0, 0, 0.1327], ["O", "4h", "1/3", "2/3", 0.1681], ["O", "6k", 0.0425, 0.2905, 0.25], ["O", "12l", 0.0977, 0.3888, 0.0575], ["O", "12l", 0.4206, 0.0877, 0.6538]], "relaxed_in": "r²SCAN", "starting_structure": "a calculated one from the Materials Project"}, "values": {"bulk_modulus_GPa": 201, "shear_modulus_GPa": 36.2, "young_modulus_GPa": 102, "poisson_ratio": 0.42, "elastically_stable": true, "elastic_constants_GPa": {"C11": 247, "C12": 241, "C13": 103, "C33": 424, "C44": 81.0}, "density_g_per_cm3": 8.4, "hydrostatic_bulk_modulus_GPa": 201, "bulk_modulus_bounds_GPa": [201, 201], "shear_modulus_bounds_GPa": [7.8, 64.6], "universal_anisotropy_index": 36, "bulk_over_shear_modulus": 5.56, "young_moduli_along_x_y_z_GPa": [13.0, 13.0, 380], "linear_compressibilities_along_x_y_z_per_TPa": [1.73, 1.73, 1.52], "longitudinal_sound_speed_km_per_s": 5.45, "transverse_sound_speed_km_per_s": 2.08, "mean_sound_speed_km_per_s": 2.35, "debye_temperature_K": 302, "minimum_lattice_thermal_conductivity_W_per_m_K": 0.99}, "ground_state": {"method": "r²SCAN", "program": "dft", "energy_above_hull_meV_per_atom": 0, "magnetic_order": "none"}, "notes_on_the_results": {"notes": ["The crystal is so anisotropic that its polycrystal's shear modulus, and what follows from that, is only a rough guide.", "The remaining notes are on the crystal's structure and ground state.", "The ground state's band edges weren't searched for again with spin–orbit coupling, so its gap with that may be too wide."]}, "run_times": {"this_property": ["r²SCAN relaxation in a fixed cell for the elastic constants, 5 runs (54 atoms, 50 k-points): from 80 s (2 steps) to 6.3 min (7 steps) on 16 vCPUs, summing to 19 min."]}}